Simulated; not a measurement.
{"formula": "Ba2MgO3", "space_group": "C2/c", "property": "surface energy and band edges", "of": {"face": "(1 0 -1)", "termination": "BaMg, with BaO2 at 0.43 Å beneath it as cut"}, "method": {"name": "r²SCAN on a slab, with HSE06 for the band edges that are marked so", "program": "dft", "known_error": "In our tests on ten faces, ionisation energies were on average 0.4 eV off in HSE06 and 0.8 in r²SCAN, and up to 1.1 and 1.7 too low (MgO), and seven faces' affinities 0.3 and 0.4 eV off on average, and up to 0.9 and 1.2; the surface energy is untested."}, "notes": ["The cut breaks 15.4 Ba–O (2.63 to 3.35 Å) and 2.6 Mg–O (1.94 Å) bonds per nm², for the two new faces together.", "The slab is bare and stoichiometric. A learned potential (PET-OMat) chose its cut and starting positions, from which r²SCAN relaxed it, with its middle held. A reconstruction may have been missed.", "The remaining notes are on the crystal's structure and ground state.", "The gap in r²SCAN is typically 20 to 30% too narrow, by our tests."], "values": {"surface_energy_J_per_m2": 0.71, "ionisation_energy_eV": 3.74, "electron_affinity_eV": -0.38, "ionisation_energy_hse06_eV": 4.36, "electron_affinity_hse06_eV": -0.73, "tensile_surface_stress_averaged_over_directions_N_per_m": 0.5, "outer_atoms_move_out_from_slab_middle_A": {"Ba": -0.36, "Mg": -0.32}}, "structure": {"cell": {"a": 5.905, "b": 11.415, "c": 12.616, "beta": 93}, "sites": [["Ba", "8f", 0.2358, 0.2054, 0.3496], ["Ba", "8f", 0.2417, 0.1064, 0.9247], ["Mg", "8f", 0.2342, 0.4992, 0.8342], ["O", "4e", 0, 0.002, 0.25], ["O", "4e", 0, 0.413, 0.25], ["O", "8f", 0.1758, 0.3319, 0.8677], ["O", "8f", 0.2214, 0.0973, 0.5368]], "relaxed_in": "r²SCAN", "starting_structure": "a calculated one from the Materials Project", "slab": {"atoms": 144, "thickness_A": 16.4, "surface_cell": {"a": 11.41, "b": 13.65, "gamma": 90.0}}}, "ground_state": {"method": "r²SCAN", "program": "dft", "energy_above_hull_meV_per_atom": 31, "magnetic_order": "none"}, "notes_on_the_results": {"notes": ["The slab's lowest empty level lies 1.0 eV below the crystal's conduction band. It isn't counted as a state of the face, since it is bound by under 0.7 eV, if at all, and so probably spreads into the vacuum."]}, "run_times": {"this_property": ["The learned potential PET-OMat, first guess at the structure, which DFT may not use (24 atoms): 10 s on 4 vCPUs (Intel Xeon).", "The learned potential PET-OMat, screening and relaxations of candidate slabs, 3 runs (at most 128 atoms): from 68 s (1 face) to 12 min (18 faces) on 16 vCPUs (AMD EPYC), summing to 16 min.", "r²SCAN relaxation in a fixed cell, 2 runs (cell with vacuum, 5 steps): 18 s (24 atoms, 9 k-points) and 58 s (48 atoms, 6 k-points) on 4 vCPUs (Intel Xeon 6975P-C).", "r²SCAN relaxation in a fixed cell (96 atoms, 4 k-points, cell with vacuum, 5 steps): 1.9 min on 16 vCPUs (Intel Xeon).", "r²SCAN single point, 6 runs: from 20 s (24 atoms, 32 k-points) to 3.3 min (96 atoms, 4 k-points, cell with vacuum) on 4 vCPUs (Intel Xeon), summing to 6.7 min.", "r²SCAN relaxation in a fixed cell, 3 runs (cell with vacuum, 6 steps): from 26 s (48 atoms, 9 k-points) to 2.1 min (144 atoms, 4 k-points) on 16 vCPUs (AMD EPYC), summing to 3.1 min.", "r²SCAN single point, 4 runs (cell with vacuum): from 19 s (48 atoms, 16 k-points) to 67 s (144 atoms, 4 k-points) on 16 vCPUs (AMD EPYC), summing to 2.4 min.", "r²SCAN single point, 2 runs (cell with vacuum): 17 s (24 atoms, 6 k-points) and 25 s (48 atoms, 3 k-points) on 4 vCPUs (AMD EPYC).", "r²SCAN single point with band energies, 3 runs (cell with vacuum): from 47 s (48 atoms, 16 k-points, bands at 29 k-points) to 3.8 min (144 atoms, 4 k-points, bands at 12 k-points) on 16 vCPUs (AMD EPYC), summing to 5.7 min.", "r²SCAN single point with band energies, 2 runs (24 atoms, bands at 1 k-point): 12 s (20 k-points) and 16 s (24 k-points) on 4 vCPUs (AMD EPYC).", "HSE06 single point with band energies (24 atoms, 20 k-points, bands at 3 k-points): 21 s on 16 vCPUs (AMD EPYC).", "HSE06 single point, 3 runs (cell with vacuum): from 24 s (24 atoms, 6 k-points) to 2.6 min (96 atoms, 2 k-points) on 16 vCPUs (AMD EPYC), summing to 3.7 min.", "Together these used 9.4 vCPU-hours.", "These runs were for 3 cuts of its faces together."]}}